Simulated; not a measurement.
{"formula": "Sr3InP3", "space_group": "Pnma", "property": "spin–orbit splittings at the band edges", "method": {"name": "r²SCAN with spin–orbit coupling", "program": "dft", "known_error": "In our tests on 11 semiconductors with no atom heavier than tellurium, r²SCAN's split-off energies were typically 5% under the measured ones (in Carrier and Wei, arXiv:cond-mat/0403409), while its gaps are usually too narrow, and its spin splittings have had only one test against measurement (Sakano et al., arXiv:1205.3005)."}, "notes": ["The bands, and so the gap, were made self-consistent with spin–orbit coupling, with no atom moved.", "The crystal has an inversion, which with time reversal keeps every level twofold, so no band's spins are split."], "caution": "The crystal's structure or ground state is in some doubt; see the notes after the results.", "values": {"r²SCAN_gap_without_the_coupling_eV": 1.09, "r²SCAN_gap_with_the_coupling_eV": 1.09, "valence_top_at": "Γ", "conduction_bottom_at": "Γ", "valence_spin_splitting_meV": 0, "valence_spin_splitting_coefficient_α_eV_Å": 0, "conduction_spin_splitting_meV": 0, "conduction_spin_splitting_coefficient_α_eV_Å": 0}, "structure": {"cell": {"a": 12.818, "b": 4.324, "c": 13.825}, "sites": [["Sr", "4c", 0.0737, 0.25, 0.1045], ["Sr", "4c", 0.2742, 0.25, 0.2935], ["Sr", "4c", 0.3562, 0.25, 0.003], ["In", "4c", 0.0526, 0.25, 0.7018], ["P", "4c", 0.0467, 0.25, 0.3564], ["P", "4c", 0.0952, 0.25, 0.885], ["P", "4c", 0.2416, 0.25, 0.6281]], "relaxed_in": "r²SCAN+rVV10", "starting_structure": "a measured one from the Crystallography Open Database"}, "ground_state": {"method": "r²SCAN+rVV10", "program": "dft", "energy_above_hull_meV_per_atom": 0, "magnetic_order": "none"}, "notes_on_the_results": {"notes": ["Without the coupling, the conduction edge at Γ has three levels within 215 meV. With it, the second pair of levels there lies 191 meV higher than the first, and the third 215 meV higher. The closest fit to one threefold level has a split-off energy of under 1 meV. That doesn't count as a value, since unrelated levels can fit so small an energy by chance.", "Without the coupling, the valence edge isn't a threefold level that lies clear of the other bands, so it gets no split-off energy.", "The remaining notes are on the crystal's structure and ground state.", "Learned potentials relaxed some other structures of this formula and put them higher, and DFT didn't calculate them, so one may still be lower.", "At its size, the gap in r²SCAN+rVV10 is typically 20 to 40% too narrow, by our tests, and can be under half the real one."]}, "run_times": {"this_property": ["r²SCAN single point (28 atoms, 12 k-points): 21 s on 4 vCPUs (AMD EPYC).", "r²SCAN single point (28 atoms, 48 k-points): 14 s on 16 vCPUs (AMD EPYC).", "r²SCAN single point with band energies (28 atoms, 12 k-points, bands at 45 k-points): 20 s on 16 vCPUs (AMD EPYC).", "r²SCAN single point with band energies (28 atoms, 12 k-points, bands at 4 k-points): 26 s on 4 vCPUs (AMD EPYC).", "r²SCAN+SOC single point with band energies (28 atoms, 12 k-points, with a search for the band edges over many further k-points): 48 s on 16 vCPUs (AMD EPYC).", "Together these used 25 vCPU-minutes."]}}